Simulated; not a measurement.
{"formula": "K4TlCe3Se8", "space_group": "R-3m", "property": "Bader charges", "method": {"name": "r²SCAN+rVV10, with Bader's analysis of the density", "program": "our DFT code", "known_error": "In our tests on over 100 crystals, our DFT code's and VASP's mean charges of an element differed by 0.01 e in the median, and by about 0.3 e at most, in perchlorates, where our DFT code's match a calculation with all the electrons."}, "notes": ["Sites are numbered by element in the order of the structure's list, and are given only where an element's atoms differ by 0.05 e or more.", "A Bader charge is not an oxidation state: in a salt it's usually smaller, and in an alloy it also counts how the atoms share the space.", "Our own script averages the atoms' charges, and gives any maximum of the density on a bond between two like atoms of a non-metal or metalloid to those atoms.", "Electrons between the atoms, as in an electride, count as an atom's unless the density has a maximum there.", "The values leave out spin–orbit coupling.", "The remaining notes are on the crystal's structure and ground state.", "r²SCAN leaves the 4f electron of trivalent Ce at the Fermi level, which can make an insulator a metal. A partly filled 4f shell has several states in r²SCAN, and a calculation can end in one that is up to 0.1 eV per atom above the lowest.", "r²SCAN+rVV10 can give a metal moments that are too large, or that the real one lacks, and can choose the wrong order."], "caution": "The crystal's structure or ground state is in some doubt; see the notes after the results.", "structure": {"cell": {"a": 8.647, "c": 22.638}, "sites": [["K", "3a", 0, 0, 0], ["K", "9e", 0.5, 0, 0], ["Tl", "3b", 0, 0, 0.5], ["Ce", "9d", 0.5, 0, 0.5], ["Se", "6c", 0, 0, 0.2376], ["Se", "18h", 0.1627, 0.8373, 0.0959]], "relaxed_in": "r²SCAN+rVV10", "starting_structure": "a calculated one from the Alexandria database"}, "values": {"mean_charges_e": {"K": 0.8, "Tl": 0.7, "Ce": 1.85, "Se": -1.18}, "charges_of_unlike_sites_e": {"Se1": -1.27, "Se2": -1.15}, "mean_basin_volumes_Å3": {"K": 21.7, "Tl": 25.2, "Ce": 20.9, "Se": 39.2}}, "ground_state": {"method": "r²SCAN+rVV10", "program": "our DFT code", "energy_above_hull_meV_per_atom": 28, "magnetic_order": "ferromagnetic", "kind_of_order_is_decided_in_this_method": false}, "notes_on_the_results": {"notes": ["The remaining notes are on the crystal's structure and ground state.", "The magnetic order is undecided, since the lowest states are too close to rank with confidence.", "The magnetic order is in doubt, since the runs that ranked the orders may have filled the orbitals differently.", "The ground state's Fermi level lies about 0.3 eV below a gap of about 0.5 eV, with 2 holes between them for every 16 atoms."]}, "run_times": {"this_property": ["Our DFT code, r²SCAN+rVV10 single point with Bader charges (16 atoms, 448 k-points, spin-polarised): 12 min on 16 vCPUs (Intel Xeon)."]}}